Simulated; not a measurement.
{"formula": "CuInSe2", "space_group": "I-42d", "property": "relaxed structure and ground state", "method": {"name": "B3LYP", "program": "dft", "in_general": "The crystal is relaxed with density functional theory in a plane-wave PAW code, using B3LYP, a hybrid functional that was fitted to molecules, with a fifth of exact exchange, with spin. DFT starts from a learned potential's guess (PET-MAD or PET-OMat) where that lies near the starting structure, and from the starting structure too where the guess goes far. A few collinear magnetic orders are tried wherever a moment survives, and the relaxation keeps the starting symmetry unless such an order lowers it. All this is at 0 K, for perfectly ordered crystals, without zero-point energy, spin–orbit coupling, a Hubbard U or long-range dispersion forces. Here r²SCAN relaxes each crystal first and searches its magnetic orders. B3LYP then relaxes it again on a coarser k-mesh, and its energy is corrected to the usual mesh by the change that r²SCAN shows between the two. In HSE06, where we tested it, that leaves an error of about 2 meV per atom in an insulator, and up to 20 in a metal. Where both functionals give a crystal no moments and a gap of over 0.15 eV, and r²SCAN shows that the coarser mesh displaces its structure, that is corrected in the same way."}, "structure": {"cell": {"a": 5.932, "c": 11.913}, "sites": [["Cu", "4a", 0, 0, 0], ["In", "4b", 0, 0, 0.5], ["Se", "8d", 0.2294, 0.25, 0.125]], "relaxed_in": "B3LYP", "starting_structure": "a measured one from the Crystallography Open Database", "before_relaxation": {"space_group": "I-42d", "cell": {"a": 5.784, "c": 11.621}, "sites": [["Cu", "4a", 0, 0, 0], ["In", "4b", 0, 0, 0.5], ["Se", "8d", 0.2274, 0.25, 0.125]]}}, "values": {"volume_Å3_per_atom": 26.2, "density_g_per_cm3": 5.33, "formation_energy_eV_per_atom": -0.623, "band_gap_eV": 0.91, "least_direct_gap_eV": 0.91, "magnetic_order": "none"}, "measured": ["Measured at 293 K: a = 5.784 Å and c = 11.621 Å (Souilah et al., Journal of Solid State Chemistry, 2010; COD 1563481). The relaxed volume is 7.8% larger. In the measured cell, the relaxed fractional coordinates put every atom within 0.02 Å of its measured place."], "notes_on_the_results": {"notes": ["Relaxed CuInSe₂: space group I-42d, 8 atoms in the primitive cell, 26.20 Å³ per atom, 5.33 g/cm³", "Neighbours: Cu has 4 Se at 2.50 Å [CuSe₄ tetrahedron]. In has 4 Se at 2.64 Å [InSe₄ tetrahedron]. Se has 2 Cu at 2.50 Å and 2 In at 2.64 Å.", "Formation energy: −0.623 eV per atom, from fcc Cu (space group Fm-3m), tetragonal In (space group I4/mmm) and trigonal Se (space group P3_121).", "Magnetism: no moments. No lower state with moments came from a search in r²SCAN, or from a start with high spins in B3LYP.", "B3LYP began from r²SCAN's result, and ran on a coarser k-mesh. r²SCAN makes this crystal a metal, unlike B3LYP, so it can't correct the energy for that mesh, which may leave it off by up to about 20 meV per atom.", "r²SCAN had relaxed the crystal to 24.57 Å³ per atom.", "Band gap (B3LYP): 0.91 eV, direct, at Γ. On this structure r²SCAN has no gap."]}, "run_times": {"this_calculation": ["r²SCAN single point, 7 runs (8 atoms): from 6 s (75 k-points) to 2.1 min (200 k-points, spin-polarised, light settings) on 4 vCPUs (Intel Xeon), summing to 3.9 min.", "r²SCAN relaxation (8 atoms, 200 k-points, 4 steps): 45 s on 4 vCPUs (Intel Xeon).", "B3LYP single point, 6 runs (8 atoms, 75 k-points): from 26 s to 97 s (spin-polarised) on 16 vCPUs, summing to 6.0 min.", "PBEsol+U single point (8 atoms, 16 k-points, spin-polarised): 5 s on 4 vCPUs (Intel Xeon).", "B3LYP relaxation (8 atoms, 75 k-points, 5 steps): 11 min on 16 vCPUs (Intel Xeon).", "r²SCAN single point with band energies, 3 runs (8 atoms, 200 k-points): from 13 s (bands at 6 k-points) to 36 s (bands at 112 k-points) on 4 vCPUs (Intel Xeon), summing to 66 s.", "r²SCAN single point with band energies (8 atoms, 200 k-points, bands at 301 k-points): 31 s on 16 vCPUs (AMD EPYC).", "B3LYP single point with band energies, 2 runs (8 atoms, 75 k-points): 40 s (bands at 1 k-point) and 56 s (bands at 3 k-points) on 16 vCPUs.", "Together these used 5.5 vCPU-hours."]}}